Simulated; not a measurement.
{"material": "Pnma TiSi(110) on I4₁/amd YSi₂(101)", "family": "joints between two conductors", "design": {"substrate": "YSi2", "film": "TiSi", "fit": 1}, "method": "One abrupt interface between two stoichiometric slabs in vacuum, at 0 K, with the film strained to the substrate. Indices are on the axes of each space group's standard setting. Each crystal was relaxed beforehand in r²SCAN+rVV10 in VASP. The learned potential PET-MAD ranked its faces and endings, and with D3 chose the arrangement, and but for magnetic metals and some other magnets set the film's thinning and inner displacements and each slab's far face, which DFT holds as they are. r²SCAN+rVV10 in our DFT code (PAW, 480 eV, dipole correction) relaxed up to 6 Å on each side of the interface, and the same atoms of each slab alone, for up to three pairs of endings. The values are those of the pair with the highest work of separation less the cost of its two cuts, which is the potential's less what the bare slabs gain in DFT.", "check_against_measurements": {"summary": "The works were compared with published values for 30 pairs. The 6 pairs of solid elements, whose values rest on estimated surface energies, were 0.27 J/m² off (root mean square), but the 24 of a metal on a carbide, nitride or boride, mostly measured as liquid drops and then raised by 28% (the median by which the solid metals' calculated surface energies exceed their liquids' measured surface tensions), were 1.3 J/m² too high on average, and their differences hardly beat predicting none (1.15 against 1.26 J/m²). The work functions of 41 faces, nearly all of elements, were 0.31 eV off, and 0.11 eV too low on average. Works between other compounds, and the distance, are unchecked. About a fifth of the library was added after this comparison: most of its magnets, ordered alloys and semimetals, every crystal of over 24 atoms, and those with Pr, Nd or a noble gas.", "properties": {"work of separation": {"bar": "missed, with an error in a change of 1.18 J/m², against a bar of 0.45 and 1.44 for predicting no change", "least_change_taken_as_resolved": "1.45 J/m²"}, "contact potential": {"bar": "missed, with an error in a change of 0.41 eV, against a bar of 0.30 and 0.82 for predicting no change", "least_change_taken_as_resolved": "0.45 eV"}}}, "warnings": ["Nothing tests how far the two crystals would react in time, or whether this interface could be grown. Other faces, endings or oxygen contents can give very different values."], "caution": "Some of these results are doubtful; see the notes after them.", "substrate": {"formula": "YSi2", "space_group": "I4_1/amd", "lattice_lengths_A": [3.953, 3.953, 14.593], "face": "(101)", "cells_in_the_ending": 1, "outer_planes_before_relaxing": "Si, Y at 0.6 Å, Y at 1.6 Å, Si at 2.2 Å", "on_the_relaxed_bare_face": "each element's outermost atom lies at a depth of 0.0 Å for Si and 0.7 Å for Y", "bare_work_function_eV": 3.62}, "film": {"formula": "TiSi", "space_group": "Pnma", "lattice_lengths_A": [6.5, 3.627, 4.988], "face": "(110)", "cells_in_the_ending": 1, "outer_planes_before_relaxing": "Si, Ti at 0.4 Å, Ti at 0.9 Å, Si₂ at 1.4 Å (the cut goes through a plane of Si₂, and leaves it partly filled, with Si)", "on_the_relaxed_bare_face": "each element's outermost atom lies at a depth of 0.0 Å for Si and 0.6 Å for Ti", "note": "The lattice lengths are the unstrained crystal's, and the bare levels the strained film's.", "bare_work_function_eV": 4.38}, "fit": "4 cells of TiSi(110) on 5 of YSi₂(101), with [1-1-2] along [1-5-1], in 149.4 Å² and 248 atoms; the film is strained by +1.6% and −0.9% in the plane and +0.1% along its normal", "values": {"work_of_separation_J_per_m2": 2.3, "shortest_distance_across_A": 2.34, "contact_potential_eV": 0.76}, "standard_errors": {}, "definitions": {"work_of_separation_J_per_m2": "The energy to part the interface into two relaxed slabs, with the film still strained.", "shortest_distance_across_A": "The shortest distance between an atom of the substrate and one of the film.", "contact_potential_eV": "The film's work function less the substrate's, on the bare faces that join."}, "search": ["the learned potential PET-MAD, with D3's dispersion, relaxed 96 placings of 6 pairs of endings, and has a work of separation of 2.57 J/m² for this one", "YSi₂ ends, before relaxing and in one cell of its face, in Si, Y at 0.6 Å, Y at 1.6 Å, Si at 2.2 Å", "TiSi ends, before relaxing and in one cell of its face, in Si, Ti at 0.4 Å, Ti at 0.9 Å, Si₂ at 1.4 Å (the cut goes through a plane of Si₂, and leaves it partly filled, with Si)"], "other_endings": ["in the same DFT with YSi₂ ending in Si, Si at 0.3 Å, Si at 1.0 Å, Y at 1.6 Å, which ranks 0.09 J/m² behind: contact potential −0.35 eV and work of separation 2.20 J/m², with a bare work function of 4.73 eV for YSi₂ and Si–Si nearest across (its joined cell's furthest atom, of Si, moved 1.72 Å; less sure, for a rearranged joined cell)", "in the same DFT with YSi₂ ending in Y, Si at 0.6 Å, Si at 1.3 Å, Si at 1.6 Å and TiSi ending in Ti, Si₂ at 0.6 Å, Ti at 1.1 Å, Ti at 1.6 Å, which ranks 0.11 J/m² behind: contact potential +1.23 eV and work of separation 2.22 J/m², with a bare work function of 2.88 eV for YSi₂, a bare work function of 4.11 eV for TiSi and Si–Si nearest across (its joined cell's furthest atom, of Si, moved 0.86 Å)"], "bonding": "shortest distance across 2.34 Å (Si–Si, the film's atom first); contacts within 1.17 times their covalent radii and 0.7 Å of both atoms' shortest: Si–Si 2.7 per nm² at 2.34–2.46 Å, Ti–Si 9.4 per nm² at 2.62–3.02 Å, Si–Y 9.4 per nm² at 2.88–3.52 Å, Ti–Y 4.0 per nm² at 2.97–3.42 Å", "structure": {"cell_A": [[-9.882, -7.56, 0.0], [9.882, -7.56, 0.0], [0.0, 0.0, 40.96]], "symbols": "Si Si Si Y Y Si Si Si Si Y Y Si Si Si Si Y Y Si Si Si Si Y Y Si Si Si Si Y Y Si Si Si Si Y Y Si Si Si Si Y Y Si Si Si Si Y Y Si Si Si Si Y Y Si Si Si Si Y Y Si Si Si Si Y Y Si Si Si Si Y Y Si Si Si Si Y Y Si Si Si Si Y Y Si Si Si Si Y Y Si Si Si Si Y Y Si Si Si Si Y Y Si Si Si Si Y Y Si Si Si Si Y Y Si Si Si Si Y Y Si Si Ti Ti Si Si Ti Ti Si Si Ti Ti Si Si Ti Ti Si Si Ti Ti Si Si Ti Ti Si Si Ti Ti Si Si Ti Ti Si Si Ti Ti Si Si Ti Ti Si Si Ti Ti Si Si Ti Ti Si Si Ti Ti Si Si Ti Ti Si Si Ti Ti Si Si Ti Ti Si Si Ti Ti Si Si Ti Ti Si Si Ti Ti Si Si Ti Ti Si Si Ti Ti Si Si Ti Ti Si Si Ti Ti Si Si Ti Ti Si Si Ti Ti Si Si Ti Ti Si Si Ti Ti Si Si Ti Ti Si Si Ti Ti Si Si Ti Ti Si Si Ti Ti Si Si Ti Ti Si", "substrate_atoms": 120, "positions_from_the_learned_potential_A": [[3.95, -9.61, 6.54], [5.93, -8.41, 6.9], [-5.94, -6.08, 7.41], [-3.96, -3.85, 8.06], [3.95, -7.83, 9.12], [-5.93, -5.6, 9.69], [3.95, -10.86, 10.33], [5.93, -9.63, 10.64], [-5.93, -7.33, 11.3], [-3.95, -4.98, 11.93], [3.95, -9.01, 12.88], [-5.93, -6.65, 13.52], [3.95, -11.9, 14.15], [-3.95, -3.13, 14.48], [5.93, -8.37, 15.1], [-3.94, -6.05, 15.71], [3.94, -10.05, 16.69], [5.91, -7.75, 17.35], [-5.96, -5.49, 17.88], [-3.95, -4.27, 18.15], [5.9, -9.56, 18.93], [-3.93, -7.19, 19.59], [3.9, -11.39, 20.23], [5.71, -9.07, 21.32], [-1.97, -2.05, 6.54], [0.0, -0.85, 6.9], [-1.98, -6.08, 7.41], [-0.0, -3.85, 8.06], [7.91, -7.83, 9.12], [-1.98, -5.6, 9.69], [-1.98, -3.3, 10.33], [0.0, -2.07, 10.64], [-1.97, -7.33, 11.3], [0.0, -4.98, 11.93], [7.91, -9.01, 12.88], [-1.98, -6.65, 13.52], [-1.98, -4.34, 14.15], [0.0, -3.13, 14.48], [0.0, -0.81, 15.1], [0.01, -6.02, 15.73], [-1.97, -2.49, 16.73], [-0.03, -0.33, 17.46], [-1.88, -5.41, 17.97], [0.01, -3.97, 18.35], [-0.14, -1.8, 19.57], [0.05, -7.13, 19.57], [-2.19, -3.81, 20.47], [-1.52, -1.24, 21.67], [1.98, -2.05, 6.54], [-5.93, -8.41, 6.9], [1.97, -6.08, 7.41], [3.95, -3.85, 8.06], [-7.91, -7.83, 9.12], [1.98, -5.6, 9.69], [1.98, -3.3, 10.33], [-5.93, -9.63, 10.64], [1.98, -7.33, 11.3], [3.95, -4.98, 11.93], [-7.91, -9.01, 12.88], [1.98, -6.65, 13.52], [1.98, -4.34, 14.15], [3.95, -3.13, 14.48], [-5.93, -8.37, 15.1], [3.94, -6.02, 15.73], [1.98, -2.51, 16.67], [-5.92, -7.77, 17.35], [1.94, -5.38, 17.99], [3.96, -4.15, 18.29], [-5.92, -9.43, 19.01], [4.06, -7.11, 19.5], [2.04, -3.57, 20.47], [-6.15, -8.88, 21.43], [0.0, -9.61, 6.54], [1.98, -8.41, 6.9], [-0.01, -13.64, 7.41], [1.97, -11.41, 8.06], [0.0, -7.83, 9.12], [0.0, -13.16, 9.69], [0.0, -10.86, 10.33], [1.98, -9.63, 10.64], [0.0, -14.89, 11.3], [1.98, -12.54, 11.93], [0.0, -9.01, 12.88], [0.0, -14.21, 13.52], [0.0, -11.9, 14.15], [1.98, -10.69, 14.48], [1.98, -8.37, 15.1], [-7.92, -6.08, 15.69], [0.0, -10.03, 16.66], [2.0, -7.74, 17.39], [-0.03, -13.08, 17.88], [1.94, -11.75, 18.12], [2.04, -9.39, 19.1], [-7.95, -7.18, 19.54], [0.04, -11.19, 20.17], [3.18, -8.87, 21.66], [-3.95, -9.61, 6.54], [-1.97, -8.41, 6.9], [5.92, -6.08, 7.41], [-1.98, -11.41, 8.06], [-3.95, -7.83, 9.12], [5.93, -5.6, 9.69], [-3.95, -10.86, 10.33], [-1.98, -9.63, 10.64], [5.93, -7.33, 11.3], [-1.98, -12.54, 11.93], [-3.95, -9.01, 12.88], [5.93, -6.65, 13.52], [-3.95, -11.9, 14.15], [-1.98, -10.69, 14.48], [-1.98, -8.37, 15.1], [7.9, -6.07, 15.7], [-3.95, -10.03, 16.67], [-1.96, -7.7, 17.35], [5.91, -5.37, 17.89], [-1.98, -11.72, 18.18], [-1.92, -9.39, 18.96], [7.75, -7.07, 19.47], [-3.8, -10.99, 20.42], [-1.54, -8.93, 21.51], [3.3, -9.49, 34.42], [-4.09, -8.85, 33.79], [2.09, -11.64, 33.3], [4.6, -11.0, 33.2], [-7.76, -6.61, 32.95], [-5.32, -5.82, 32.28], [-6.56, -8.76, 31.9], [-4.17, -7.95, 31.47], [3.28, -11.23, 31.16], [5.81, -10.45, 30.78], [2.14, -13.41, 30.36], [-5.18, -5.05, 29.88], [-7.66, -8.31, 29.62], [-5.29, -7.53, 29.2], [3.32, -10.46, 28.75], [5.71, -9.69, 28.33], [-6.64, -5.39, 28.05], [-4.09, -4.62, 27.63], [-7.76, -7.55, 27.19], [-5.2, -6.77, 26.76], [2.23, -10.03, 26.49], [4.61, -9.23, 26.04], [3.34, -12.19, 25.58], [-4.15, -3.85, 25.22], [-6.64, -7.14, 24.91], [-4.08, -6.33, 24.49], [2.15, -9.26, 24.06], [-5.16, -8.47, 23.55], [2.17, -11.66, 23.12], [4.64, -10.89, 23.06], [-6.51, -6.37, 22.54], [-4.17, -5.53, 21.95], [-1.64, -9.49, 34.42], [0.85, -1.29, 33.79], [-2.85, -11.64, 33.3], [-0.34, -11.0, 33.2], [7.07, -6.61, 32.95], [-0.38, -13.38, 32.28], [8.26, -8.76, 31.9], [-9.11, -7.95, 31.47], [-1.66, -11.23, 31.16], [0.87, -10.45, 30.78], [7.08, -5.85, 30.36], [-0.24, -12.61, 29.88], [7.16, -8.31, 29.62], [9.54, -7.53, 29.2], [-1.62, -10.46, 28.75], [0.77, -9.69, 28.33], [-1.7, -12.95, 28.05], [0.85, -12.18, 27.63], [7.07, -7.55, 27.19], [-0.25, -14.32, 26.76], [-2.73, -10.02, 26.47], [-0.34, -9.26, 26.05], [-1.61, -12.19, 25.57], [0.83, -11.41, 25.2], [8.18, -7.15, 24.92], [0.88, -13.86, 24.5], [-2.79, -9.31, 24.0], [-0.17, -0.84, 23.53], [-2.9, -11.76, 23.19], [-0.46, -11.01, 23.11], [-1.6, -13.85, 22.59], [0.87, -13.28, 21.98], [-1.64, -1.93, 34.42], [0.85, -8.85, 33.79], [-2.85, -4.08, 33.3], [-0.34, -3.44, 33.2], [-2.82, -6.61, 32.95], [-0.38, -5.82, 32.28], [-1.62, -8.76, 31.9], [0.77, -7.95, 31.47], [-1.66, -3.67, 31.16], [0.87, -2.89, 30.78], [-2.8, -5.85, 30.36], [-0.24, -5.05, 29.88], [-2.72, -8.31, 29.62], [-0.35, -7.53, 29.2], [-1.62, -2.9, 28.75], [0.77, -2.13, 28.33], [-1.7, -5.39, 28.05], [0.85, -4.62, 27.63], [-2.82, -7.56, 27.19], [-0.26, -6.78, 26.77], [-2.72, -2.45, 26.47], [-0.34, -1.67, 26.05], [-1.61, -4.65, 25.63], [0.77, -3.84, 25.22], [-1.7, -7.17, 24.93], [0.82, -6.33, 24.5], [7.06, -9.29, 23.97], [-0.24, -8.48, 23.52], [-2.74, -4.24, 23.33], [-0.4, -3.35, 23.08], [-1.69, -6.46, 22.55], [0.6, -5.58, 22.0], [-6.58, -9.49, 34.42], [5.8, -8.85, 33.79], [2.09, -4.08, 33.3], [-5.28, -11.0, 33.2], [2.12, -6.61, 32.95], [4.56, -5.82, 32.28], [3.32, -8.76, 31.9], [5.71, -7.95, 31.47], [3.28, -3.67, 31.16], [-4.08, -10.45, 30.78], [2.14, -5.85, 30.36], [4.7, -5.05, 29.88], [2.22, -8.31, 29.62], [4.6, -7.53, 29.2], [3.32, -2.9, 28.75], [-4.17, -9.69, 28.33], [3.24, -5.39, 28.05], [5.79, -4.62, 27.63], [2.12, -7.56, 27.2], [4.68, -6.77, 26.77], [2.22, -2.46, 26.48], [-5.29, -9.25, 26.05], [3.31, -4.62, 25.6], [-4.16, -11.41, 25.2], [3.21, -7.11, 24.96], [5.79, -6.31, 24.52], [2.17, -1.75, 24.02], [4.67, -8.37, 23.56], [2.08, -4.21, 23.28], [4.46, -3.46, 23.07], [3.2, -6.38, 22.57], [5.7, -5.91, 21.96]], "relaxed_positions_A": [[3.95, -9.61, 6.54], [5.93, -8.41, 6.9], [-5.94, -6.08, 7.41], [-3.96, -3.85, 8.06], [3.95, -7.83, 9.12], [-5.93, -5.6, 9.69], [3.95, -10.86, 10.33], [5.93, -9.63, 10.64], [-5.93, -7.33, 11.3], [-3.95, -4.98, 11.93], [3.95, -9.01, 12.88], [-5.93, -6.65, 13.52], [3.95, -11.9, 14.15], [-3.95, -3.13, 14.48], [5.93, -8.37, 15.1], [-3.95, -6.08, 15.71], [3.95, -10.1, 16.67], [5.91, -7.79, 17.36], [-5.96, -5.54, 17.91], [-3.95, -4.34, 18.18], [5.9, -9.58, 18.94], [-3.93, -7.2, 19.59], [3.91, -11.38, 20.24], [5.76, -9.12, 21.32], [-1.97, -2.05, 6.54], [0.0, -0.85, 6.9], [-1.98, -6.08, 7.41], [-0.0, -3.85, 8.06], [7.91, -7.83, 9.12], [-1.98, -5.6, 9.69], [-1.98, -3.3, 10.33], [0.0, -2.07, 10.64], [-1.97, -7.33, 11.3], [0.0, -4.98, 11.93], [7.91, -9.01, 12.88], [-1.98, -6.65, 13.52], [-1.98, -4.34, 14.15], [0.0, -3.13, 14.48], [0.0, -0.81, 15.1], [0.02, -6.03, 15.74], [-1.98, -2.54, 16.73], [-0.03, -0.37, 17.46], [-1.87, -5.46, 18.0], [0.01, -4.02, 18.37], [-0.14, -1.79, 19.56], [0.09, -7.15, 19.55], [-2.18, -3.81, 20.47], [-1.53, -1.27, 21.7], [1.98, -2.05, 6.54], [-5.93, -8.41, 6.9], [1.97, -6.08, 7.41], [3.95, -3.85, 8.06], [-7.91, -7.83, 9.12], [1.98, -5.6, 9.69], [1.98, -3.3, 10.33], [-5.93, -9.63, 10.64], [1.98, -7.33, 11.3], [3.95, -4.98, 11.93], [-7.91, -9.01, 12.88], [1.98, -6.65, 13.52], [1.98, -4.34, 14.15], [3.95, -3.13, 14.48], [-5.93, -8.37, 15.1], [3.95, -6.01, 15.73], [1.98, -2.52, 16.68], [-5.93, -7.81, 17.36], [1.95, -5.4, 17.99], [3.97, -4.16, 18.32], [-5.92, -9.42, 19.06], [4.09, -7.13, 19.5], [2.03, -3.58, 20.48], [-6.24, -8.89, 21.49], [0.0, -9.61, 6.54], [1.98, -8.41, 6.9], [-0.01, -13.64, 7.41], [1.97, -11.41, 8.06], [0.0, -7.83, 9.12], [0.0, -13.16, 9.69], [0.0, -10.86, 10.33], [1.98, -9.63, 10.64], [0.0, -14.89, 11.3], [1.98, -12.54, 11.93], [0.0, -9.01, 12.88], [0.0, -14.21, 13.52], [0.0, -11.9, 14.15], [1.98, -10.69, 14.48], [1.98, -8.37, 15.1], [-7.91, -6.08, 15.7], [0.0, -10.05, 16.66], [2.03, -7.75, 17.38], [-0.02, -13.12, 17.89], [1.95, -11.79, 18.15], [2.06, -9.39, 19.08], [-7.95, -7.18, 19.53], [0.06, -11.16, 20.18], [3.2, -8.84, 21.68], [-3.95, -9.61, 6.54], [-1.97, -8.41, 6.9], [5.92, -6.08, 7.41], [-1.98, -11.41, 8.06], [-3.95, -7.83, 9.12], [5.93, -5.6, 9.69], [-3.95, -10.86, 10.33], [-1.98, -9.63, 10.64], [5.93, -7.33, 11.3], [-1.98, -12.54, 11.93], [-3.95, -9.01, 12.88], [5.93, -6.65, 13.52], [-3.95, -11.9, 14.15], [-1.98, -10.69, 14.48], [-1.98, -8.37, 15.1], [7.9, -6.06, 15.71], [-3.95, -10.06, 16.68], [-1.97, -7.74, 17.36], [5.92, -5.4, 17.92], [-1.97, -11.76, 18.23], [-1.9, -9.4, 19.0], [7.76, -7.12, 19.49], [-3.81, -11.0, 20.42], [-1.59, -8.94, 21.53], [3.28, -9.46, 34.47], [-4.1, -8.82, 33.84], [2.08, -11.61, 33.35], [4.59, -10.97, 33.25], [-7.77, -6.58, 33.0], [-5.34, -5.79, 32.33], [-6.58, -8.72, 31.95], [-4.19, -7.92, 31.52], [3.26, -11.2, 31.21], [5.79, -10.42, 30.83], [2.12, -13.37, 30.4], [-5.2, -5.02, 29.93], [-7.68, -8.28, 29.67], [-5.3, -7.5, 29.24], [3.31, -10.43, 28.8], [5.7, -9.65, 28.38], [-6.66, -5.36, 28.1], [-4.11, -4.59, 27.68], [-7.76, -7.54, 27.22], [-5.22, -6.74, 26.78], [2.21, -10.03, 26.52], [4.59, -9.23, 26.09], [3.32, -12.2, 25.61], [-4.16, -3.85, 25.25], [-6.64, -7.16, 24.92], [-4.1, -6.33, 24.48], [2.17, -9.29, 24.07], [-5.14, -8.47, 23.53], [2.16, -11.7, 23.15], [4.62, -10.91, 23.08], [-6.53, -6.38, 22.54], [-4.19, -5.54, 21.96], [-1.66, -9.46, 34.47], [0.84, -1.26, 33.84], [-2.86, -11.61, 33.35], [-0.36, -10.97, 33.25], [7.05, -6.58, 33.0], [-0.4, -13.35, 32.33], [8.25, -8.72, 31.95], [-9.13, -7.92, 31.52], [-1.68, -11.2, 31.21], [0.85, -10.42, 30.83], [7.06, -5.81, 30.4], [-0.26, -12.58, 29.93], [7.14, -8.28, 29.67], [9.52, -7.5, 29.24], [-1.63, -10.43, 28.8], [0.76, -9.65, 28.38], [-1.72, -12.92, 28.1], [0.83, -12.15, 27.68], [7.06, -7.54, 27.23], [-0.27, -14.3, 26.79], [-2.74, -10.03, 26.52], [-0.36, -9.25, 26.08], [-1.63, -12.19, 25.6], [0.81, -11.41, 25.21], [8.17, -7.16, 24.96], [0.86, -13.88, 24.51], [-2.79, -9.33, 24.04], [-0.18, -0.88, 23.57], [-2.91, -11.77, 23.21], [-0.49, -11.01, 23.11], [-1.63, -13.89, 22.63], [0.82, -13.27, 21.99], [-1.66, -1.9, 34.47], [0.84, -8.82, 33.84], [-2.86, -4.05, 33.35], [-0.36, -3.41, 33.25], [-2.83, -6.58, 33.0], [-0.4, -5.79, 32.33], [-1.64, -8.72, 31.95], [0.75, -7.92, 31.52], [-1.68, -3.64, 31.21], [0.85, -2.86, 30.83], [-2.82, -5.81, 30.4], [-0.26, -5.02, 29.93], [-2.74, -8.28, 29.67], [-0.36, -7.5, 29.24], [-1.63, -2.87, 28.8], [0.76, -2.09, 28.38], [-1.72, -5.36, 28.1], [0.83, -4.59, 27.68], [-2.83, -7.54, 27.22], [-0.28, -6.76, 26.79], [-2.74, -2.47, 26.52], [-0.35, -1.67, 26.1], [-1.63, -4.65, 25.65], [0.75, -3.85, 25.25], [-1.7, -7.18, 24.94], [0.81, -6.34, 24.5], [7.07, -9.31, 24.04], [-0.21, -8.49, 23.5], [-2.76, -4.25, 23.34], [-0.43, -3.38, 23.1], [-1.73, -6.47, 22.55], [0.57, -5.59, 22.0], [-6.6, -9.46, 34.47], [5.78, -8.82, 33.84], [2.08, -4.05, 33.35], [-5.3, -10.97, 33.25], [2.11, -6.58, 33.0], [4.54, -5.79, 32.33], [3.31, -8.72, 31.95], [5.7, -7.92, 31.52], [3.26, -3.64, 31.21], [-4.09, -10.42, 30.83], [2.12, -5.81, 30.4], [4.68, -5.02, 29.93], [2.2, -8.28, 29.67], [4.58, -7.5, 29.24], [3.31, -2.87, 28.8], [-4.18, -9.65, 28.38], [3.23, -5.36, 28.1], [5.78, -4.59, 27.68], [2.11, -7.54, 27.24], [4.67, -6.74, 26.8], [2.2, -2.47, 26.52], [-5.3, -9.23, 26.09], [3.3, -4.63, 25.63], [-4.17, -11.4, 25.22], [3.2, -7.13, 24.99], [5.78, -6.31, 24.54], [2.17, -1.78, 24.05], [4.68, -8.39, 23.59], [2.06, -4.23, 23.29], [4.43, -3.46, 23.09], [3.18, -6.39, 22.61], [5.64, -5.86, 22.0]], "largest_force_eV_per_A": 0.011}, "notes_on_the_results": {"warnings": ["The joined cell has rearranged, moving an atom of Si in YSi₂ by 1.6 Å, and another search could end elsewhere."]}, "run_times": ["structure search with the learned potential PET-MAD and D3 (248 atoms): 719 s on 16 vCPUs (AMD EPYC).", "r²SCAN+rVV10 relaxation of a slab in our DFT code, 8 runs (120 to 248 atoms): 192 to 1,743 s each on 16 vCPUs (AMD EPYC, Intel Xeon).", "r²SCAN+rVV10 single point of a slab in our DFT code, 3 runs (248 atoms): 296 to 596 s each on 60 vCPUs (AMD EPYC, Intel Xeon).", "r²SCAN+rVV10 single point of a slab in our DFT code, 5 runs (120 to 128 atoms): 186 to 383 s each on 16 vCPUs (Intel Xeon)."]}